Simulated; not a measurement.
{"formula": "Sr2YNpO6", "space_group": "P2_1/c", "property": "band gap", "method": {"name": "HSE06, without phonons or spin–orbit coupling", "program": "dft", "known_error": "We have no test on such magnets, and in our tests on four magnetic dioxides of actinides HSE06 missed the measured gap by 0.3 eV on average."}, "notes": ["Whether the gap is direct is judged in the zone of the magnetic cell, which is twice as large as the crystal's primitive cell and folds its bands.", "Spin–orbit coupling, which is left out, splits a partly filled f shell, and may change this gap markedly.", "The remaining notes are on the crystal's structure and ground state.", "A partly filled 5f shell has several states in r²SCAN, and a calculation can end in one that is up to 0.1 eV per atom above the lowest, with another gap and another ranking of the magnetic orders.", "The ground state's moments on neptunium are the spins alone, without the orbital moments that spin–orbit coupling brings. The real moments on neptunium, and their order, may be quite different, or they may vanish.", "r²SCAN puts the filled 5f levels of neptunium too high and the empty ones too low, so the real gap may be much wider than r²SCAN's, as it was by 1.5 to 2 eV in our tests of three dioxides.", "r²SCAN can choose the wrong magnetic order, or give one to a crystal that really has none."], "caution": "The crystal's structure or ground state is in some doubt; see the notes after the results.", "values": {"band_gap_eV": 3.12, "gap_type": "indirect, but nearly direct", "least_direct_gap_eV": 3.13, "band_gap_with_spin_orbit_eV": null}, "structure": {"cell": {"a": 5.95, "b": 6.056, "c": 10.318, "beta": 124.94}, "sites": [["Sr", "4e", 0.2592, 0.044, 0.7493], ["Y", "2a", 0, 0, 0], ["Np", "2d", 0.5, 0, 0.5], ["O", "4e", 0.1572, 0.0371, 0.2567], ["O", "4e", 0.258, 0.6954, 0.0486], ["O", "4e", 0.3571, 0.2114, 0.0544]], "relaxed_in": "r²SCAN", "starting_structure": "a calculated one from the Alexandria database"}, "ground_state": {"method": "r²SCAN", "program": "dft", "energy_above_hull_meV_per_atom": 0, "band_gap_eV": 1.1, "band_gap_with_spin_orbit_eV": 0.93, "magnetic_order": "antiferromagnetic", "kind_of_order_is_decided_in_this_method": false}, "notes_on_the_results": {"notes": ["HSE06 with spin–orbit coupling isn't set up here for magnets. The change that the coupling makes in r²SCAN would leave a gap of 2.96 eV, but what it does to this partly filled shell there needn't hold in HSE06.", "The remaining notes are on the crystal's structure and ground state.", "The magnetic order is undecided, since the lowest states are too close to rank with confidence.", "The gap depends on the order: in r²SCAN and on the same k-points, another state, with a net moment of 2.0 μB per formula unit, has a gap that is 0.10 eV narrower.", "The ground state's band edges weren't searched for again with spin–orbit coupling, so its gap with that may be too wide."]}, "run_times": {"this_property": ["HSE06 single point with band energies, 2 runs (40 atoms, 12 k-points, bands at 4 k-points, spin-polarised): 35 to 93 min each on 32 vCPUs.", "PBEsol+U single point, 2 runs (40 atoms, 9 k-points, spin-polarised): 36 to 67 s each on 4 vCPUs (Intel Xeon).", "PBEsol+U search for the lowest filling of the orbitals (40 atoms, 9 k-points, spin-polarised, light settings): 5.9 min on 4 vCPUs (Intel Xeon).", "Together these used 69 vCPU-hours."]}}